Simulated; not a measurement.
{"formula": "La4Mn3Sb8", "space_group": "I-42m", "property": "magnetocrystalline anisotropy and orbital moments", "method": {"name": "r²SCAN with spin–orbit coupling, in the projected form, by second variation, summed by tetrahedra, without the spins' canting", "program": "dft", "known_error": "On 20 ferromagnetic metals in our tests, given their measured structures and orders, it had the measured easy direction for 16 and the anisotropy constant within a factor of two for 10, but another order can reverse its sign. r²SCAN has no unique form for spins that can tilt. On 60 random magnets with small cells, in the DFT code but with smearing, older PAW data and coarser k-meshes, the spin–orbit part in its multicollinear form, which we trust less, differed from the projected form's by a median of 21%, and had the other sign for 6."}, "notes": ["These values belong to the calculated collinear order, which may well not be the real one, and another order would have others.", "The anisotropy is for 0 K, and includes the dipolar energy. We haven't tested the orbital moments against measurements.", "The remaining notes are on the crystal's structure and ground state.", "r²SCAN+rVV10 can give a metal moments that are too large, or that the real one lacks, and can choose the wrong order."], "caution": "The crystal's structure or ground state is in some doubt; see the notes after the results.", "values": {"anisotropy_constant_MJ_per_m3": 0.19, "anisotropy_energy_meV_per_magnetic_atom": 0.16, "easy_axis": "c", "direction_is_clear_of_the_k_point_error": true, "spin_magnetisation_T": 0.13, "orbital_moments_μB": {"spins along c": {"Mn1": 0.032, "Mn2": 0.025}, "spins along a": {"Mn1": 0.035, "Mn2": 0.025}}}, "structure": {"cell": {"a": 6.215, "c": 21.615}, "sites": [["La", "8i", 0.2491, 0.2491, 0.1338], ["Mn", "2a", 0, 0, 0], ["Mn", "4c", 0, 0.5, 0], ["Sb", "4d", 0, 0.5, 0.25], ["Sb", "4e", 0, 0, 0.2502], ["Sb", "8i", 0.2495, 0.2495, 0.4243]], "relaxed_in": "r²SCAN+rVV10", "starting_structure": "a calculated one from the Alexandria database"}, "ground_state": {"method": "r²SCAN+rVV10", "program": "dft", "energy_above_hull_meV_per_atom": 0, "magnetic_order": "ferrimagnetic", "kind_of_order_is_decided_in_this_method": false}, "notes_on_the_results": {"notes": ["In the calculated order, spins are opposed in all of the Mn1–Mn2 pairs at 3.11 Å and in none of the Mn2–Mn2 pairs at 4.39 Å. An element's sites are numbered as they come in the structure. The real crystal's pattern can be another.", "Spin–orbit coupling is added to the collinear state by second variation. In r²SCAN the spin moments within atomic spheres are Mn1 −4.00, Mn2 4.14 μB.", "The easy axis is c. Spins at right angles to it, along a, cost 0.161 meV per magnetic atom more, so K = 0.186 MJ/m³, to within about 0.033 from the k-points and how they are summed.", "In meV per magnetic atom, the energy along a less that along c is made of +0.128 from spin–orbit coupling in second variation with smearing, −0.002 from removing the smearing and +0.036 from the dipolar fields between the atoms (without a sample's shape). Half the change in each element's spin–orbit energy is La +0.013, Mn +0.034, Sb +0.076. That splits what two elements cause together equally between them, and would add up to the first part if second order were exact.", "Orbital moments are means over a site's atoms, projected on orthogonalised (Löwdin) atomic orbitals, in second variation, and positive where parallel to the atom's spin.", "The anisotropy field 2|K|/M would be 3.64 T and the hardness 3.77, but no field, magnetic hardness or energy product is given as a value where μ₀M is under 0.2 T.", "The dipolar part is summed over the spin density of the run without spin–orbit coupling. It leaves out each atom's field on itself, taking an atom to be all the points that lie nearest to it. With touching spheres as the atoms, it would be +0.035 meV per magnetic atom, in place of +0.036.", "In its projected form, r²SCAN sees the spin density only along the direction that is being tested, so a tilt of the spins away from that direction has no exchange field. Symmetry lets the spins cant when they lie along some of these directions. The projected form leaves out the energy of that canting, which can exceed the whole anisotropy, and reverse its sign.", "The finest k-mesh has 3,969 points. The directions' energies are summed on it by tetrahedra, which have no smearing but converge more slowly with the k-mesh. The density, the spin and orbital moments and the elements' shares have a Gaussian smearing of 0.1 eV. The PAW data and the cutoff, of 528 eV, are the defaults of the DFT code.", "The remaining notes are on the crystal's structure and ground state.", "The magnetic order is undecided, since the lowest states are too close to rank with confidence."]}, "run_times": {"this_property": ["r²SCAN single point (15 atoms, 147 k-points, spin-polarised): 32 s on 8 vCPUs (Intel Xeon).", "NumPy and SciPy, dipolar sum over the spin density: 7 s on 8 vCPUs (Intel Xeon).", "r²SCAN single point with force-theorem magnetic anisotropy, continued from the converged state, 2 runs (15 atoms, 147 k-points, spin-polarised): 5.7 min (1,176-point k-mesh for the non-self-consistent bands) and 17 min (3,969-point k-mesh for the non-self-consistent bands) on 8 vCPUs (Intel Xeon).", "Together these used 3.1 vCPU-hours."]}}